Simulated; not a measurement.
{"formula": "K2CuTaSe4", "space_group": "Fddd", "property": "Bader charges", "method": {"name": "r²SCAN+rVV10, with Bader's analysis of the density", "program": "our DFT code", "known_error": "In our tests on over 100 crystals, our DFT code's and VASP's mean charges of an element differed by 0.01 e in the median, and by about 0.3 e at most, in perchlorates, where our DFT code's match a calculation with all the electrons."}, "notes": ["A Bader charge is not an oxidation state: in a salt it's usually smaller, and in an alloy it also counts how the atoms share the space.", "Our own script averages the atoms' charges, and gives any maximum of the density on a bond between two like atoms of a non-metal or metalloid to those atoms.", "The values leave out spin–orbit coupling.", "The remaining notes are on the crystal's structure and ground state.", "r²SCAN+rVV10 puts Cu's and Ag's filled d levels too high, so such a compound's gap is typically 0.6 to 1.1 eV too narrow, and can close."], "structure": {"origin_choice": 2, "cell": {"a": 5.704, "b": 13.408, "c": 23.821}, "sites": [["K", "16g", 0.125, 0.125, 0.445], ["Cu", "8a", 0.125, 0.125, 0.125], ["Ta", "8b", 0.125, 0.125, 0.625], ["Se", "32h", 0.1192, 0.271, 0.9328]], "relaxed_in": "r²SCAN+rVV10", "starting_structure": "a measured one from the Crystallography Open Database"}, "values": {"mean_charges_e": {"K": 0.84, "Cu": 0.33, "Ta": 1.74, "Se": -0.94}, "mean_basin_volumes_Å3": {"K": 22.6, "Cu": 15.0, "Ta": 15.6, "Se": 38.0}}, "ground_state": {"method": "r²SCAN+rVV10", "program": "our DFT code", "energy_above_hull_meV_per_atom": 0, "magnetic_order": "none"}, "run_times": {"this_property": ["Our DFT code, r²SCAN+rVV10 single point with Bader charges (16 atoms, 120 k-points): 26 s on 16 vCPUs (AMD EPYC)."]}}